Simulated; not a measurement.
{"formula": "RbLiPu2Br8", "space_group": "P2/m", "property": "effective masses", "method": {"name": "r²SCAN+rVV10 without spin–orbit coupling or phonons, as the bare bands' conductivity masses, averaged over each edge's carriers at 300 K", "program": "The DFT code and BoltzTraP2 26.3.1"}, "notes": ["A carrier's mass is the harmonic mean over directions.", "The distance to the next band is the least at one k-point, among the states within 0.1 eV of the edge.", "A density-of-states mass is that of one band with both spins which would hold as many carriers.", "The moments are held in their order, which a real crystal may have lost at 300 K. Another order, even of nearly the same energy, can halve or double a heavy mass.", "Values are capped at 50 mₑ. A heavier mass is only rough, and the interpolation's noise can make it far too light.", "In reality an actinide's 5f bands are much changed by spin–orbit coupling and by correlation, which are left out, so the figures for any edge that is made of them are only a rough guide.", "Coordinates of k are in the reciprocal axes of the conventional cell.", "The remaining notes are on the crystal's structure and ground state.", "A partly filled 5f shell has several states in r²SCAN, and a calculation can end in one that is up to 0.1 eV per atom above the lowest, with another gap and another ranking of the magnetic orders.", "r²SCAN puts the filled 5f levels of plutonium too high and the empty ones too low, so the real gap may be much wider than r²SCAN's, as it was by 1.5 to 2 eV in our tests of three dioxides.", "With spin–orbit coupling a gap in r²SCAN+rVV10 is usually too narrow, so it needn't be nearer the real one than the gap without.", "r²SCAN+rVV10 can choose the wrong magnetic order, or give one to a crystal that really has none."], "caution": "Some of these results are doubtful; see the notes after them.", "values": {"electron_mass_mₑ": 7.5, "electron_masses_by_direction_mₑ": {"along b": 2.5, "at 3° from c": "over 50", "at 3° from the normal to the bc plane": "over 50"}, "electron_density_of_states_mass_mₑ": 7.5, "effective_density_of_conduction_states_at_300_K_per_cm3": 5.2e+20, "conduction_bottom_at": "zone-boundary point k = (0.5, 0, 0)", "distance_to_the_next_conduction_band_of_its_spin_eV": 0.12, "distance_to_the_conduction_bottom_of_the_other_spin_eV": 1.67, "hole_mass_mₑ": "over 50", "hole_masses_by_direction_mₑ": {"along b": 31, "along a": "over 50", "normal to the ab plane": "over 50"}, "hole_density_of_states_mass_mₑ": 22, "effective_density_of_valence_states_at_300_K_per_cm3": 2.7e+21, "valence_top_at": "Γ", "distance_to_the_next_valence_band_of_its_spin_eV": 0.0, "distance_to_the_valence_top_of_the_other_spin_eV": 1.38}, "structure": {"cell": {"a": 6.731, "b": 8.979, "c": 6.898, "beta": 94.71}, "sites": [["Rb", "1a", 0, 0, 0], ["Li", "1b", 0, 0.5, 0], ["Pu", "2l", 0.5, 0.2605, 0.5], ["Br", "2m", 0.2721, 0, 0.6169], ["Br", "2n", 0.2612, 0.5, 0.6465], ["Br", "4o", 0.2544, 0.2892, 0.1517]], "relaxed_in": "r²SCAN+rVV10", "starting_structure": "a calculated one from the Alexandria database"}, "ground_state": {"method": "r²SCAN+rVV10", "program": "dft", "energy_above_hull_meV_per_atom": 88, "magnetic_order": "ferromagnetic", "kind_of_order_is_decided_in_this_method": false}, "notes_on_the_results": {"notes": ["Electrons, whose edge lies at the zone-boundary point k = (0.5, 0, 0): 2.55 mₑ along b, 150 at 3° from c and 490 at 3° from the normal to the bc plane, with a harmonic mean of 7.47. Their density-of-states mass, that of one band with both spins which would hold as many carriers as all their valleys do, is 7.53 mₑ. At the edge's own wavevector, the next band of its spin lies 0.24 eV higher. Among the states within 0.1 eV of the edge, that vertical distance falls to about 0.12 eV. The other spin's edge lies about 1.67 eV higher.", "The valence band comes within 0.02 eV of its top at the zone-boundary point k = (0.5, 0, 0) too.", "Holes, whose edge lies at Γ: 30.6 mₑ along b, 140 along a and 1700 normal to the ab plane, with a harmonic mean of 74. Their band comes within 0.02 eV of that edge at the zone-boundary point k = (0.5, 0, 0), where the gap counts as direct. Their density-of-states mass, that of one band with both spins which would hold as many carriers as all their valleys do, is 22.4 mₑ. At the edge's own wavevector, the next band of its spin lies 0.04 eV lower. Among the states within 0.1 eV of the edge, that vertical distance falls to zero. The other spin's edge lies about 1.38 eV lower.", "HSE06 puts the conduction bottom at Γ, so the electrons' masses may differ from these.", "The gap of these bands, 0.90 eV, is well under HSE06's, 3.06, so their edges may be other states than the real ones, or have other shapes.", "The remaining notes are on the crystal's structure and ground state.", "The ground state's moments on plutonium are the spins alone, without the orbital moments that spin–orbit coupling brings. The real moments on plutonium, and their order, may be quite different, or they may vanish.", "The magnetic order is undecided, since the lowest states are too close to rank with confidence.", "The gap depends on the order: in r²SCAN+rVV10 and on the same k-points, another state, with opposed spins and no net moment, has a gap that is 0.11 eV wider."], "on_the_method": {"known_error": "We have no test on magnets or on bands as narrow as its electrons' and holes', whose masses depend strongly on the functional, and whose real carriers often hop as small polarons."}}, "run_times": {"this_property": ["r²SCAN+rVV10 single point with band energies, 5 runs (12 atoms, 108 k-points, spin-polarised): from 39 s (bands at 44 k-points) to 73 s (bands at 320 k-points) on 16 vCPUs (AMD EPYC), summing to 4.8 min.", "BoltzTraP2, band interpolation and Boltzmann transport (12 atoms, 12 bands, 402 irreducible k-points): 6 s on 4 vCPUs (AMD EPYC).", "Together these used 78 vCPU-minutes."]}}